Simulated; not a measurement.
{"formula": "Nb2Ru3Ge2", "space_group": "R3m", "property": "dielectric response", "method": {"name": "r²SCAN perturbation theory, at 0 K", "program": "dft", "known_error": "In our tests against measurements, in r²SCAN, electronic permittivities over 5, in transition metals' compounds, were typically 16% too high (12 crystals), and static ones over 40 were from 6 to 130% too high, the largest worst (8, mostly measured at room temperature)."}, "notes": ["The indices and the reflectance, at normal incidence, hold well below the gap and above the vibrations, and the polarisability is by Clausius and Mossotti's relation. A single permittivity is a mean over directions, and the single index and the reflectance follow from the mean electronic permittivity. The principal indices are listed lowest first, and the birefringence is their spread.", "Tensors have x along a and y in the plane of a and b, and a Born tensor is that of the atom at its site's listed position, with a row for each direction of the field. An element's sites are numbered in the structure's order.", "The listed frequencies are harmonic, at Γ and transverse, with each degenerate set given once. Stability away from Γ wasn't calculated.", "The static permittivity is for a cell that keeps its shape, so it leaves out any part from a piezoelectric strain.", "The remaining notes are on the crystal's structure and ground state.", "In an intermetallic compound, boride, carbide or silicide of a transition metal, the gap in r²SCAN can be too wide as well as too narrow."], "caution": "Some of these results are doubtful; see the notes after them.", "values": {"static_permittivity": 55.8, "electronic_permittivity": 27.5, "ionic_permittivity": 28.4, "refractive_index": 5.24, "principal_refractive_indices": [5.168, 5.276, 5.276], "birefringence": 0.108, "reflectance_below_the_gap": 0.462, "electronic_polarisability_Å3_per_formula_unit": 23.8, "static_permittivity_tensor": [[58.0, 0, 0], [0, 58.0, 0], [0, 0, 51.5]], "electronic_permittivity_tensor": [[27.8, 0, 0], [0, 27.8, 0], [0, 0, 26.7]], "born_charges_e": [{"site": "Nb1", "mean": 6.0, "tensor": [[5.11, 0, 0], [0, 5.11, 0], [0, 0, 7.78]]}, {"site": "Nb2", "mean": 7.18, "tensor": [[8.32, 0, 0], [0, 8.32, 0], [0, 0, 4.9]]}, {"site": "Ru1", "mean": -7.47, "tensor": [[-7.54, 0, 0], [0, -7.54, 0], [0, 0, -7.33]]}, {"site": "Ru2", "mean": -7.93, "tensor": [[-7.83, 0, 0], [0, -7.83, 0], [0, 0, -8.11]]}, {"site": "Ru3", "mean": -4.57, "tensor": [[-4.95, 0, 0], [0, -4.95, 0], [0, 0, -3.82]]}, {"site": "Ge1", "mean": 3.83, "tensor": [[4.35, 0, 0], [0, 4.35, 0], [0, 0, 2.8]]}, {"site": "Ge2", "mean": 2.96, "tensor": [[2.55, 0, 0], [0, 2.55, 0], [0, 0, 3.78]]}], "infrared_active_frequencies_cm-1": [129, 156, 169, 189, 192, 210, 216, 222, 227, 232, 244, 249], "permittivity_that_each_adds": [0.03, 6.11, 0.16, 4.49, 0.3, 0.08, 8.91, 0.73, 4.21, 0.56, 1.15, 1.66], "other_optical_frequencies_cm-1": [], "highest_polar_longitudinal_frequency_cm-1": 307}, "structure": {"cell": {"a": 4.29, "c": 20.887}, "sites": [["Nb", "3a", 0, 0, 0], ["Nb", "3a", 0, 0, 0.4899], ["Ru", "3a", 0, 0, 0.1223], ["Ru", "3a", 0, 0, 0.6185], ["Ru", "3a", 0, 0, 0.8713], ["Ge", "3a", 0, 0, 0.2527], ["Ge", "3a", 0, 0, 0.7411]], "relaxed_in": "r²SCAN", "starting_structure": "a calculated one from the Open Quantum Materials Database"}, "ground_state": {"method": "r²SCAN", "program": "dft", "energy_above_hull_meV_per_atom": 0, "magnetic_order": "none"}, "notes_on_the_results": {"notes": ["The k-mesh may be coarse for the vibrations. It wasn't refined further, since a small error in their forces would change the static permittivity by under 4%.", "The least direct gap is only 0.89 eV in r²SCAN, whose gaps are usually too narrow, so the electronic permittivity and the figures that grow with it may be too large. In our tests r²SCAN's ε∞ was 7% above measurement in GaAs, but 29% in Cu₂O, whose band edge has d states.", "Of the 28.4 that the ions add to the mean permittivity, 8.91 comes from the vibration at 216 cm⁻¹ (kinetic energy 57% Nb and 33% Ru), 6.11 from that at 156 cm⁻¹ (56% Ge, 24% Ru and 20% Nb) and 4.49 from that at 189 cm⁻¹ (65% Ru and 27% Nb). The polar vibrations' mean frequency, weighted by what each adds and taken over inverse squares, is 196 cm⁻¹.", "The lowest optical vibration's kinetic energy is 48% Ru, 36% Nb and 16% Ge, and the highest one's 54% Ru and 38% Nb.", "With so narrow a gap the electronic permittivity can be far off."]}, "run_times": {"this_property": ["r²SCAN DFPT Γ-point phonons, permittivity and Born charges with their ground state (7 atoms, 196 k-points, further k-points of its own for the field's response): 30 s on 16 vCPUs (AMD EPYC)."]}}